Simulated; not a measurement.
{"material": "amorphous Cu₇₅Ni₁₃Zr₁₂", "family": "amorphous metals", "design": {"base": "Cu", "second": "Zr", "second_percent": 12, "third": "Ni", "third_percent": 13, "fourth": null, "fourth_percent": 0}, "nominal_atomic_percent": {"Cu": 75.0, "Ni": 13.0, "Zr": 12.0}, "method": "One cell of this glass, which learned potentials quenched from the melt and DFT then relaxed. One cell's values scatter about the glass's. So fast a quench leaves more disorder than a real glass has, and the composition may really crystallise or unmix. VASP then calculated the cells in r²SCAN at one k-point, without spin. A cell counts as relaxed if no force is over 0.15 eV/Å. For the moduli, our DFT code relaxed the atoms of this cell further, to a tolerance of 0.01 eV/Å, in r²SCAN at one k-point, at VASP's volume and with spin treated as in VASP. No atom moved by more than 0.02 Å. Our DFT code then relaxed the atoms again under each of six strains, at ±1%. A cell gives no moduli if an atom then moves by over 0.15 Å. One k-point is coarse for a metal, so a finer mesh could move the moduli either way. The moduli are Voigt's averages, an upper bound. Neighbours are counted within the mean of their solid-angle shells, and their means are over the atoms. The mean bond length averages each kind of bond's median. The formation energy is from the elements' crystals and molecules, whose runs had their own cutoff and k-meshes, with no correction.", "check_against_measurements": {"summary": "Against measurements on amorphous metals, this method's mean error, and its root-mean-square error in a change, were: density 3% high and 9% (31 cases); Young's modulus 9% low and 17% (58 cases, and 2 with no value). Over amorphous materials of all sorts, they were 1% high and 2% for 50 bond lengths, and 1% high and 13% for 53 coordination numbers. No formation energy or thermal conductivity was compared. Magnetisations were compared almost only for alloys rich in Fe, Co and Ni. The spins start parallel, so a dilute alloy can keep a moment here and really be no ferromagnet, as Co₄₅Y₅₅ did, with 0.12 T. Moduli for which DFT relaxed the atoms under strain, as here, weren't compared with measurements. In those that were, a learned potential proposed how the atoms shift, which relaxes them less fully, and so gives stiffer values. So this record's method is probably further below measured moduli, on average, than that comparison shows.", "properties": {"density": {"bar": "missed, with an error in a change of 9%, against a bar of 5.5% and 80% for predicting no change", "least_change_taken_as_resolved": "10%"}, "Young's modulus": {"bar": "unchecked", "least_change_taken_as_resolved": "22%"}}}, "atoms_in_the_cell": {"Cu": 76, "Ni": 13, "Zr": 12}, "density_g_per_cm3": 8.586, "youngs_modulus_gpa": 79.954, "mean_coordination": 12.238, "mean_bond_length_angstrom": 2.612, "formation_energy_ev_per_atom": -0.022, "bulk_modulus_gpa": 150.913, "shear_modulus_gpa": 28.318, "failures": [], "structure_from_the_learned_potential": {"cubic_cell_side_angstrom": 10.89, "positions_angstrom": {"Cu": [[8.225, 1.194, 8.378], [0.525, 4.145, 8.637], [1.025, 2.37, 3.686], [6.494, 7.097, 10.564], [5.218, 2.965, 7.401], [4.257, 5.765, 10.452], [4.285, 5.487, 3.79], [3.086, 4.087, 8.383], [1.092, 6.594, 3.067], [7.513, 9.929, 8.687], [1.587, 4.748, 4.678], [3.614, 1.514, 8.415], [1.238, 10.794, 3.183], [5.134, 9.378, 5.436], [0.405, 9.105, 1.582], [6.557, 9.621, 2.058], [2.999, 1.017, 4.242], [6.684, 6.204, 3.943], [1.981, 4.347, 2.273], [0.886, 9.94, 10.282], [7.345, 9.333, 6.471], [1.019, 8.345, 6.353], [3.772, 4.694, 6.054], [3.744, 1.728, 0.04], [10.29, 2.23, 5.325], [4.834, 7.844, 3.507], [3.167, 6.382, 1.742], [5.756, 1.093, 9.362], [5.246, 6.949, 5.863], [2.46, 4.008, 10.734], [9.975, 7.115, 1.595], [3.423, 3.315, 3.915], [8.349, 7.491, 8.856], [2.57, 8.553, 2.739], [9.764, 0.233, 3.974], [4.313, 3.935, 1.458], [10.562, 1.622, 7.602], [5.941, 9.409, 10.275], [5.11, 0.072, 0.876], [3.474, 8.575, 6.999], [8.52, 3.066, 1.045], [1.734, 8.318, 8.659], [4.023, 0.495, 6.265], [2.714, 7.055, 5.0], [0.203, 3.493, 0.536], [3.792, 6.388, 7.817], [1.651, 5.654, 6.923], [7.489, 7.527, 1.922], [6.014, 7.955, 8.002], [4.098, 7.999, 9.537], [0.546, 10.884, 5.689], [4.634, 1.674, 2.595], [0.411, 8.684, 3.986], [7.27, 3.124, 9.431], [2.076, 2.018, 1.635], [4.381, 10.195, 3.15], [2.008, 10.618, 7.636], [4.977, 10.107, 8.049], [6.114, 4.647, 5.686], [7.16, 8.547, 4.214], [2.188, 8.04, 0.222], [7.678, 0.703, 10.681], [4.495, 8.454, 1.101], [10.572, 6.622, 7.923], [6.143, 2.281, 0.74], [9.633, 2.803, 9.613], [9.093, 7.033, 3.745], [5.529, 6.145, 1.771], [2.605, 10.54, 1.208], [6.562, 4.651, 0.286], [0.915, 5.876, 0.691], [3.364, 10.32, 9.839], [4.861, 3.451, 9.834], [1.914, 6.07, 9.42], [9.451, 8.984, 5.341], [2.649, 9.613, 4.974]], "Ni": [[7.801, 0.806, 2.097], [10.437, 4.386, 6.341], [10.791, 6.495, 5.293], [8.494, 4.719, 4.651], [8.1, 5.337, 2.049], [8.837, 4.797, 8.119], [9.877, 0.405, 9.835], [5.265, 2.313, 5.105], [9.002, 9.351, 2.669], [8.767, 2.386, 3.558], [8.866, 0.365, 6.22], [6.406, 0.79, 6.846], [10.702, 7.648, 10.131]], "Zr": [[10.29, 0.963, 1.443], [8.273, 6.656, 6.292], [6.872, 0.408, 4.379], [1.973, 2.605, 6.393], [6.565, 3.542, 3.147], [10.255, 4.441, 2.99], [7.973, 2.941, 6.451], [6.244, 5.351, 8.407], [1.335, 1.626, 9.703], [8.775, 9.124, 0.161], [10.175, 9.601, 7.989], [9.194, 5.45, 10.499]]}}, "structure_relaxed_by_dft": {"cubic_cell_side_angstrom": 10.895, "positions_angstrom": {"Cu": [[8.202, 1.217, 8.419], [0.542, 4.131, 8.637], [0.988, 2.345, 3.686], [6.524, 7.091, 10.562], [5.227, 2.971, 7.39], [4.252, 5.801, 10.435], [4.315, 5.435, 3.788], [3.084, 4.067, 8.365], [1.137, 6.612, 3.081], [7.548, 9.923, 8.645], [1.616, 4.736, 4.688], [3.612, 1.533, 8.418], [1.219, 10.779, 3.196], [5.102, 9.394, 5.415], [0.421, 9.104, 1.582], [6.654, 9.715, 1.907], [3.037, 0.978, 4.215], [6.689, 6.216, 3.937], [1.997, 4.342, 2.275], [0.849, 9.929, 10.267], [7.289, 9.344, 6.432], [0.981, 8.31, 6.338], [3.752, 4.691, 6.051], [3.731, 1.778, 0.064], [10.282, 2.221, 5.365], [4.805, 7.809, 3.524], [3.18, 6.373, 1.731], [5.758, 1.112, 9.364], [5.249, 6.965, 5.869], [2.463, 4.008, 10.738], [10.003, 7.097, 1.61], [3.413, 3.272, 3.91], [8.365, 7.489, 8.851], [2.572, 8.584, 2.73], [9.796, 0.259, 3.999], [4.341, 3.914, 1.469], [10.535, 1.649, 7.641], [5.977, 9.413, 10.253], [5.03, 0.045, 0.812], [3.461, 8.571, 7.015], [8.548, 3.1, 1.094], [1.72, 8.309, 8.654], [3.997, 0.492, 6.273], [2.741, 7.034, 5.034], [0.183, 3.527, 0.562], [3.839, 6.37, 7.846], [1.646, 5.696, 6.932], [7.504, 7.55, 1.894], [6.029, 7.942, 8.027], [4.098, 8.038, 9.526], [0.581, 0.014, 5.705], [4.7, 1.634, 2.599], [0.357, 8.671, 3.986], [7.293, 3.129, 9.486], [2.019, 2.018, 1.623], [4.435, 10.16, 3.106], [2.014, 10.628, 7.665], [5.003, 10.118, 8.04], [6.097, 4.667, 5.695], [7.112, 8.586, 4.143], [2.201, 8.043, 0.223], [7.609, 0.532, 10.741], [4.548, 8.427, 1.102], [10.555, 6.63, 7.9], [6.174, 2.265, 0.73], [9.635, 2.826, 9.65], [9.081, 7.092, 3.743], [5.543, 6.15, 1.784], [2.558, 10.564, 1.185], [6.562, 4.651, 0.327], [0.924, 5.882, 0.693], [3.342, 10.337, 9.813], [4.872, 3.47, 9.834], [1.93, 6.059, 9.425], [9.398, 9.026, 5.321], [2.622, 9.603, 4.974]], "Ni": [[7.791, 0.912, 2.131], [10.456, 4.387, 6.362], [10.77, 6.465, 5.286], [8.494, 4.746, 4.661], [8.116, 5.345, 2.118], [8.858, 4.763, 8.134], [9.852, 0.437, 9.853], [5.244, 2.286, 5.099], [9.032, 9.389, 2.635], [8.843, 2.432, 3.579], [8.864, 0.348, 6.258], [6.411, 0.803, 6.866], [10.732, 7.608, 10.11]], "Zr": [[10.262, 0.934, 1.434], [8.235, 6.673, 6.272], [6.889, 0.416, 4.395], [1.937, 2.58, 6.393], [6.585, 3.523, 3.199], [10.303, 4.497, 3.031], [7.965, 2.96, 6.463], [6.296, 5.33, 8.431], [1.331, 1.62, 9.75], [8.883, 9.101, 0.099], [10.199, 9.641, 7.98], [9.139, 5.473, 10.546]]}}, "run_times": ["tight r²SCAN relaxation in our DFT code, 6 runs (99 to 101 atoms): 27 to 47 s each on 16 vCPUs (AMD EPYC, Intel Xeon).", "r²SCAN relaxations in our DFT code at a strain of each sign, 31 runs (99 to 101 atoms): 43 to 338 s each on 16 vCPUs (AMD EPYC, Intel Xeon)."]}